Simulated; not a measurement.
{"formula": "CaY2F8", "space_group": "Fmm2", "property": "orbital make-up of the electronic states", "method": {"name": "r²SCAN, with Löwdin's projections of the states", "program": "our DFT code", "known_error": "In our tests on 61 crystals, our DFT code and VASP agreed within 0.05 eV on a centre and 1 point on a share nine times in ten, but another choice of orbitals often changes a share by 10 to 60% of itself, and typically moves a centre by 0.1 eV, or by 0.3 for an early metal's d and 0.7 for a metal's p."}, "notes": ["Our DFT code projects the states on free atoms' orbitals, made orthogonal by Löwdin's method, and our own script averages over energy, so counts and shares are approximate.", "A shell's centre is the mean energy of the middle 80% of its filled states, over all its element's atoms, and its marks are the means around their 10% and 90% points. Its count includes its share of the bonds, so a formally empty shell has one too.", "What a shell has below the lowest energy that is counted, as in the 2s bands of N, O and F, is left out, so its count can be short.", "Energies are from the valence-band top, and states are counted down to −12 eV. A shell may have gaps between its marks, so its centre is a mean and needn't be a level. Weight in a distant band can pull a mark far out, and the centre too.", "The shares of the highest filled and the lowest empty state are means over any states that are degenerate with them. Those within 0.3 eV can differ, since a flatter band nearby can outweigh that state.", "The empty d shell of Ca is projected on for the shares, and not for the counts.", "The d shells of Ca and Y are wide enough to take in part of the neighbours' states, so their weight in the filled states can be too high.", "The remaining notes are on the crystal's structure and ground state.", "The gap of a halide in r²SCAN is typically 25 to 35% too narrow, by our tests."], "caution": "Some of these results are doubtful; see the notes after them.", "values": {"filled_shells": {"Y 4d": {"electrons_per_atom": 0.9, "centre_eV": -2.11, "lower_mark_eV": -2.8, "upper_mark_eV": -0.9}, "F 2p": {"electrons_per_atom": 5.6, "centre_eV": -1.33, "lower_mark_eV": -2.6, "upper_mark_eV": -0.3}}, "shares_within_0.3_eV_of_the_valence_band_top_percent": {"F 2p": 98, "Y 4d": 1, "the rest": 1}, "shares_within_0.3_eV_of_the_conduction_band_bottom_percent": {"Ca 3d": 6, "Y 4d": 5, "F 2p": 2, "the rest": 88}, "shares_of_the_highest_filled_state_percent": {"F 2p": 98, "Y 4d": 1, "the rest": 1}, "shares_of_the_lowest_empty_state_percent": {"Ca 3d": 4, "Y 4d": 3, "F 2p": 1, "the rest": 92}}, "structure": {"cell": {"a": 7.135, "b": 10.721, "c": 8.369}, "sites": [["Ca", "4a", 0, 0, 0], ["Y", "8c", 0, 0.1791, 0.4068], ["F", "4a", 0, 0, 0.2593], ["F", "4a", 0, 0, 0.5527], ["F", "8c", 0, 0.2281, 0.1462], ["F", "16e", 0.1922, 0.1404, 0.8957]], "relaxed_in": "r²SCAN", "starting_structure": "a calculated one from the Alexandria database"}, "ground_state": {"method": "r²SCAN", "program": "our DFT code", "energy_above_hull_meV_per_atom": 52, "magnetic_order": "none"}, "notes_on_the_results": {"notes": ["The rest of the states lies in shells that aren't named, such as most elements' outer s, or in no orbital, as between the atoms. At the conduction-band bottom it is so large that the named shells are a poor description. Most metals' empty p shells aren't projected on, so their neighbours' counts and shares take in part of that weight."]}, "run_times": {"this_property": ["Our DFT code, r²SCAN single point with density of states, 2 runs (11 atoms, 5×5×5 k-mesh, 12×12×12 k-mesh for the density of states): 21 to 31 s each on 16 vCPUs (AMD EPYC).", "Of these, the runs added for the analysis of the shells (methods run: r²SCAN) used 5.6 vCPU-minutes.", "Of these, the runs added for the analysis of the band edges (methods run: r²SCAN) used 8.3 vCPU-minutes.", "A calculation may also rest on runs that weren't added for it."]}}